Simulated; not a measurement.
{"formula": "Na6PtF12", "space_group": "P-1", "property": "magnetic ground state among collinear orders", "method": {"name": "r²SCAN", "program": "dft", "known_error": "On insulators without a U in our tests, it told rightly whether a magnet has a net moment or is an antiferromagnet in 124 of 135, missed measured ordered moments by 0.4 μB on average, and gave an order to 9 of 22 that really have none. Its competing phases and elements may have used any of our builds. Put on one zero, their energies agreed within 0.13 meV per atom in nine of ten, but about one magnetic run in fifty ended in another state."}, "notes": ["The moments are spins alone, and a site's is that within a sphere whose radius is about 0.4 of its atom's shortest bond.", "A label such as F3 counts that element's sites, in the structure's order.", "The values with spin–orbit coupling rest on a further run, with no atom moved and the spins started along c. All the others leave it out.", "Where the moments lie on non-metals, the gap in r²SCAN can be far narrower than a hybrid functional's.", "With spin–orbit coupling a gap in r²SCAN is usually too narrow, so it needn't be nearer the real one than the gap without."], "caution": "Some of these results are doubtful; see the notes after them.", "values": {"magnetic_order": "antiferromagnetic", "kind_of_order_is_decided_in_this_method": false, "net_moment_μB_per_formula_unit": 0.0, "site_moments_μB": {"F3": [0.48, -0.48], "F5": [0.09, -0.09], "F6": [0.43, -0.43]}, "with_spin_orbit": {"sizes_of_spin_moments_μB": {"F": {"from": 0.0, "to": 0.48}}}, "without_it_on_the_same_k_points": {"sizes_of_spin_moments_μB": {"F": {"from": 0.0, "to": 0.48}}}, "list_of_orders_from_another_structure_or_filling": [{"order": "parallel spins", "energy_meV_per_magnetic_atom": 0}, {"order": "spins opposed in 1/3 of the F–F pairs at 2.83 Å and 2/3 at 3.67 Å", "energy_meV_per_magnetic_atom": 7.2}, {"order": "spins opposed in 2/3 of the F–F pairs at 2.83 Å and 2/3 at 3.67 Å", "energy_meV_per_magnetic_atom": 16.0}, {"order": "spins opposed in all of the F–F pairs at 2.83 Å and none at 3.67 Å", "energy_meV_per_magnetic_atom": 25}]}, "structure": {"cell": {"a": 6.372, "b": 6.442, "c": 6.531, "alpha": 102.28, "beta": 94.16, "gamma": 99.81}, "sites": [["Na", "2i", 0.1614, 0.284, 0.609], ["Na", "2i", 0.3055, 0.6022, 0.125], ["Na", "2i", 0.3836, 0.8289, 0.7054], ["Pt", "1a", 0, 0, 0], ["F", "2i", 0.0353, 0.9369, 0.7008], ["F", "2i", 0.046, 0.298, 0.9714], ["F", "2i", 0.128, 0.5589, 0.4364], ["F", "2i", 0.3013, 0.9881, 0.0522], ["F", "2i", 0.413, 0.5351, 0.8025], ["F", "2i", 0.4706, 0.1448, 0.5929]], "relaxed_in": "r²SCAN", "starting_structure": "a calculated one from the Alexandria database"}, "ground_state": {"method": "r²SCAN", "program": "dft", "energy_above_hull_meV_per_atom": 33}, "notes_on_the_results": {"notes": ["By their coarse meshes of k-points, the list's energies can be several meV off.", "The runs in the list of orders had another structure, spin state or filling of the orbitals than the ground state, so their energies don't measure the coupling of its spins.", "The crystal's relaxation began in space group R-3 with 19 atoms in the primitive cell, and didn't keep that symmetry.", "The magnetic order is undecided, since the lowest states are too close to rank with confidence. One of them has a net moment of 2.0 μB per formula unit, and the values are for another. Spins are parallel out to 3.91 Å, and opposed in all of the F3–F6 pairs at 3.97 Å and in all at 4.56 Å. The spins form alternating (1 −1 1) layers, 4.1 Å apart.", "No state is clearly lower than this one, of those found from 13 collinear starts. The list's distances and energies, per magnetic atom, are from rougher runs with fewer k-points, on the structure to which parallel spins first relaxed. The order that ends lowest has none at 2.83 Å and all at 3.67 Å opposed. With the two compared states relaxed and with the full k-points, this state lies 0.1 meV per magnetic atom above parallel spins. That is within these runs' error. The list leaves out further states, from +45 up. The atoms that count as magnetic here are 1/3 of the F.", "This order ends lower than any in the list, after a relaxation that strains the crystal by up to 5.6% and shifts atoms by up to 0.24 Å.", "Parallel spins gain 79 meV per magnetic atom when they are relaxed from this order's own structure. The comparison of the orders is with that state.", "The ground state's band edges weren't searched for again with spin–orbit coupling, so its gap with that may be too wide."]}}